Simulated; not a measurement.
{"formula": "AgNiPtO4", "space_group": "Imma", "property": "relaxed structure and formation energy", "method": {"name": "r²SCAN+U (U = 2.4 eV on Ni)", "program": "our DFT code", "known_error": "On oxides and halides with a U in our tests, it missed measured formation enthalpies by 0.03 eV per atom and volumes by 1% on average. Its competing phases and elements may have used any of our builds. Put on one zero, their energies agreed within 0.13 meV per atom in nine of ten, but about one magnetic run in fifty ended in another state."}, "notes": ["A learned potential took the relaxation's first steps, and DFT finished it. No distortion of lower symmetry was looked for, except any that an order of spins or orbitals brings, so the crystal may be unstable against one.", "The values with spin–orbit coupling rest on a further run, with no atom moved and the spins started along c. All the others leave it out. In our tests on six compounds, our DFT code and VASP differed by 0.01 eV per atom on average in the coupling's effect on the formation energy.", "The hull is built from a list of measured and predicted phases of these elements, in the same method. Most of those were relaxed by a learned potential and then loosely by DFT, which in a few left the potential's cell as it was.", "The energies of the metals with a U, and of O₂, F₂ and Cl₂, each have a shift that is fitted to measured formation enthalpies.", "A label such as O1 counts that element's sites, in the structure's order.", "The formation energy is relative to fcc Ag, Ni's fitted energy, fcc Pt and O₂'s fitted energy.", "Our list of phases has no other structure of this formula, so none was compared.", "r²SCAN+U can choose the wrong magnetic order, or give one to a crystal that really has none."], "caution": "Some of these results are doubtful; see the notes after them.", "structure": {"cell": {"a": 5.911, "b": 6.299, "c": 8.957}, "sites": [["Ag", "4e", 0, 0.25, 0.6533], ["Ni", "4c", 0.25, 0.25, 0.25], ["Pt", "4a", 0, 0, 0], ["O", "8h", 0, 0.0465, 0.222], ["O", "8i", 0.2163, 0.25, 0.0129]], "relaxed_in": "r²SCAN+U (U = 2.4 eV on Ni)", "before_relaxation": {"source": "a calculated one from the Alexandria database", "space_group": "Imma", "cell": {"a": 6.086, "b": 6.347, "c": 9.053}, "sites": [["Ag", "4e", 0, 0.25, 0.6483], ["Ni", "4c", 0.25, 0.25, 0.25], ["Pt", "4a", 0, 0, 0], ["O", "8h", 0, 0.043, 0.2217], ["O", "8i", 0.2135, 0.25, 0.0123]]}}, "values": {"formation_energy_eV_per_atom": -0.741, "energy_above_hull_meV_per_atom": 24, "band_gap_eV": 0.0, "states_at_fermi_level_per_eV_per_atom": 0.24, "unenhanced_sommerfeld_coefficient_mJ_per_K2_per_mol_of_atoms": 0.57, "density_g_per_cm3": 8.48, "volume_Å3_per_atom": 11.91, "magnetic_order": "ferromagnetic", "kind_of_order_is_decided_in_this_method": true, "net_moment_μB_per_formula_unit": 1.0, "formation_energy_with_spin_orbit_eV_per_atom": -0.753, "band_gap_with_spin_orbit_eV": 0.0, "states_at_fermi_level_with_spin_orbit_per_eV_per_atom": 0.25, "dimensions_of_bonding": 3, "is_polar": false, "nearest_neighbours_Å": {"Ni–O": 1.97, "Pt–O": 2.01, "Ag–O": 2.18}, "neighbours": {"Ag": "4 O (2 at 2.18 and 2 at 2.24 Å) [AgO₄ tetrahedron, angles 97 to 118°]", "Ni": "6 O (4 at 1.97 and 2 at 2.13 Å) [NiO₆ octahedron, angles 79 to 101°]", "Pt": "6 O (2 at 2.01 and 4 at 2.03 Å) [PtO₆ octahedron, angles 78 to 102°]", "O1": "2 Ni at 1.97 Å, 1 Pt at 2.01 Å and 1 Ag at 2.18 Å", "O2": "2 Pt at 2.03 Å, 1 Ni at 2.13 Å and 1 Ag at 2.24 Å"}, "shortest_distances_of_other_pairs_Å": {"Ni–Ni": 2.96, "Ni–Pt": 3.11, "Pt–Pt": 3.15, "Ag–Ag": 3.43, "Ag–Pt": 3.48, "Ag–Ni": 3.59}, "lowest_mixture_of_other_formulas": [{"formula": "Ag3Ni2PtO6", "space_group": "C2/m", "share_of_atoms": 0.571, "formation_energy_eV_per_atom": -0.77, "structure_is_by_analogy": true}, {"formula": "PtO2", "space_group": "Pnnm", "share_of_atoms": 0.286, "formation_energy_eV_per_atom": -0.724, "structure_is_from": "the Materials Project"}, {"formula": "Ni7O8", "space_group": "Fm-3m", "share_of_atoms": 0.102, "formation_energy_eV_per_atom": -1.166, "structure_is_from": "our own calculations"}, {"formula": "O2", "share_of_atoms": 0.041}], "energy_above_that_mixture_meV_per_atom": 24}, "notes_on_the_results": {"notes": ["The states at the Fermi level are averaged over about 0.1 eV. Its bands overlap so little that this average may be what gives it most of them, so they and the Sommerfeld coefficient are only rough.", "Through its 4 O, Ag shares corners with 6 Ni and 6 Pt. Through its 6 O, Ni shares edges with 2 Ni and 4 Pt, and corners with 6 Ag. Through its 6 O, Pt shares edges with 4 Ni and 2 Pt, and corners with 6 Ag.", "Occupations of the d shells' natural orbitals, out of 1 for each spin, with U = 2.4 eV on Ni: Ni, majority 1.00 × 2, 0.99 × 2, 0.84 and minority 1.00 × 2, 0.99, 0.23, 0.17.", "The electrons with a U may settle in several states, and this is the lowest that a search found in this cell.", "It has no gap, as the valence and conduction bands overlap, by at least 0.19 eV.", "With spin–orbit coupling it has no gap, as the valence and conduction bands, of both spins together, overlap by at least 0.16 eV. Without it there is none, as they overlap by at least 0.19 eV. The two overlaps come from different k-points, so a change in them needn't all be the coupling's.", "The crystal comes out as a metal with its U, which suits insulators: a U favours moments, and an order of charges or orbitals that would open a gap can be missed."]}, "run_times": {"relaxation_and_ground_state": ["The learned potential PET-OMat, first guess at the structure, which DFT may not use (14 atoms): 12 s on 4 vCPUs (AMD EPYC).", "Our DFT code, r²SCAN+U single point, 11 runs (14 atoms): from 11 s (5×5×5 k-mesh, light settings) to 28 s (5×5×5 k-mesh, spin-polarised, light settings) on 4 vCPUs (AMD EPYC), summing to 3.1 min.", "Our DFT code, r²SCAN+U single point, 12 runs (spin-polarised): from 15 s (28 atoms, 64 k-points, light settings) to 2.1 min (56 atoms, 144 k-points) on 16 vCPUs (AMD EPYC), summing to 7.6 min.", "Our DFT code, r²SCAN+U search for the lowest filling of the orbitals, 2 runs (14 atoms, 16 k-points, spin-polarised, light settings): 15 to 27 s each on 4 vCPUs (AMD EPYC).", "Our DFT code, r²SCAN+U relaxation, 4 runs (spin-polarised): from 29 s (14 atoms, 6×6×6 k-mesh, 7 steps) to 3.8 min (56 atoms, 144 k-points, 5 steps) on 16 vCPUs (AMD EPYC), summing to 8.4 min.", "Our DFT code, r²SCAN+U single point with band energies, 5 runs (14 atoms, 576 k-points, spin-polarised): from 21 s (bands at 16 k-points) to 48 s (bands at 340 k-points) on 16 vCPUs (AMD EPYC), summing to 2.8 min.", "Our DFT code, r²SCAN+U single point with density of states (14 atoms, 5×5×5 k-mesh, 10×10×10 k-mesh for the density of states, spin-polarised): 17 s on 16 vCPUs (AMD EPYC).", "Our DFT code, r²SCAN+U+SOC single point with density of states (14 atoms, 5×5×5 k-mesh, 10×10×10 k-mesh for the density of states): 59 s on 16 vCPUs (AMD EPYC).", "Our DFT code, r²SCAN+U+SOC single point with band energies (14 atoms, 5×5×5 k-mesh, bands at 19 k-points): 24 s on 16 vCPUs (AMD EPYC).", "Together these used 5.7 vCPU-hours."]}}